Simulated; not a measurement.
{"formula": "Ti2VSe6", "space_group": "C2/m", "property": "magnetic ground state among collinear orders", "method": {"name": "r²SCAN+rVV10", "program": "dft", "known_error": "On metals of V to Ni other than oxides and halides in our tests, it told rightly whether a magnet has a net moment or is an antiferromagnet in 82 of 96, made strong magnets' net moments 14% too large on average, and gave moments to 13 of 22 that have no magnetic order. Its competing phases and elements may have used any of our builds. Put on one zero, their energies agreed within 0.13 meV per atom in nine of ten, but about one magnetic run in fifty ended in another state."}, "notes": ["The moments are spins alone, and a site's is that within a sphere whose radius is about 0.4 of its atom's shortest bond.", "A label such as Se1 counts that element's sites, in the structure's order.", "Plain r²SCAN's moments in the antiferromagnetic metals that we tested were about right where the measured ones are large, but 1 to 2 μB too high where those are about 2 μB or less. Plain r²SCAN also gives moments, small or large, to many metals that have no magnetic order.", "Without a U, r²SCAN+rVV10 can turn an insulating sulfide or selenide with moments into a metal, as r²SCAN did GaV₄S₈ in our tests, though most such metals had no gap in HSE06 either."], "caution": "Some of these results are doubtful; see the notes after them.", "structure": {"cell": {"a": 16.166, "b": 3.479, "c": 7.48, "beta": 108.93}, "sites": [["Ti", "4i", 0.3361, 0, 0.6713], ["V", "2a", 0, 0, 0], ["Se", "4i", 0.1649, 0, 0.0843], ["Se", "4i", 0.1681, 0, 0.5798], ["Se", "4i", 0.5001, 0, 0.7569]], "relaxed_in": "r²SCAN+rVV10", "starting_structure": "a calculated one from the Alexandria database"}, "values": {"magnetic_order": "antiferromagnetic", "kind_of_order_is_decided_in_this_method": false, "net_moment_μB_per_formula_unit": 0.0, "site_moments_μB": {"Ti": [0.08, -0.08], "V": [1.34, -1.34], "Se1": [0.04, -0.04], "Se3": [0.08, -0.08]}, "list_of_orders": [{"order": "the ground state's order (spins opposed in none of the V–V pairs at 3.48 Å, all at 7.48 Å and all at 8.28 Å)", "energy_meV_per_magnetic_atom": -1.5}, {"order": "parallel spins", "energy_meV_per_magnetic_atom": 0}, {"order": "spins opposed in none of the V–V pairs at 3.48 Å, none at 7.48 Å and all at 8.28 Å", "energy_meV_per_magnetic_atom": 5.4}, {"order": "spins opposed in none of the V–V pairs at 3.48 Å, all at 7.48 Å and none at 8.28 Å", "energy_meV_per_magnetic_atom": 7.3}, {"order": "spins opposed in all of the V–V pairs at 3.48 Å, none at 7.48 Å and half at 8.28 Å", "energy_meV_per_magnetic_atom": 54}]}, "ground_state": {"method": "r²SCAN+rVV10", "program": "dft", "energy_above_hull_meV_per_atom": 20}, "notes_on_the_results": {"notes": ["By their coarse meshes of k-points, the list's energies can be several meV off.", "The magnetic order is undecided, since the lowest states are too close to rank with confidence. One of them has a net moment of 1.4 μB per formula unit, and the values are for another. Spins are parallel out to 6.96 Å, and opposed in all of the V–V pairs at 7.48 Å and in all at 8.25 Å.", "This is the lowest state found from 13 collinear starts. The list's distances and energies, per V, are from rougher runs with fewer k-points, on the structure relaxed from parallel spins. With the two compared states relaxed and with the full k-points, this state lies 1.8 meV per V below parallel spins. The list leaves out further states, from +45 up."]}}